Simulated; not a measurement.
{"series": "Core levels after adsorption of AsH3 on bare silicides and aluminides", "what_changes": "the compound", "about": "These values are gathered from the members' own records, and the series may have further members that aren't given here. A pair of members is compared in the methods that have both. The methods disagree on it if two put it in opposite orders, each by more than any stated margin, and it's otherwise too close to tell if one is within that margin. Signs are counted likewise. A percentage is null where the mean size is within the margin. Agreement between methods doesn't show that they're right.", "quantities": [{"quantity": "As 3d5/2 binding energy from the Fermi level, in eV", "methods_and_checks": ["Plane-wave PAW DFT in VASP 6.6.1, as the difference of total energies with and without a core hole, corrected on a surface for the hole's periodic images. Each functional takes the same structure, which r²SCAN+rVV10 in our DFT code relaxed, mostly from a learned potential's proposal. Each element's binding energies are tied to one measured line, so the functionals' agreement on their size shows little, and it's their changes between members that test them. The runs have a frozen core, and on our test molecules r²SCAN's 2p shifts of Al, Si, P and S were on average 6 to 7% larger than all-electron PySCF's, by up to 0.6 eV, and some metals' were off by as large a share or more. A small shift whose initial- and final-state parts nearly cancel can be off by a larger one. A member with unlike atoms of an element gives the sort that its note names. Unless the quantity names an element, that atom can be of another element from one member to the next, as the one that binds comes first. Outside metals each face has its own zero, its vacuum level, so a change of binding energy between faces includes that of their potentials, and spectra wouldn't show it as it stands. Members can differ in their site and coverage, and their own records have the known errors."], "members": [{"member": "bare C54-TiSi₂(001)", "note": "3d5/2 of As in AsH3, bonded to 3 H, and to Ti of the surface; its sort is unchecked against measurements", "r²SCAN": 43.01, "RPBE": 42.94, "PBEsol": 42.88}, {"member": "bare CoSi₂(111), ending in a Si–Co–Si trilayer", "note": "3d5/2 of As in AsH3, bonded to 3 H, and to Co of the surface; its sort is unchecked against measurements", "r²SCAN": 42.53, "RPBE": 42.54, "PBEsol": 42.49}, {"member": "bare NiSi(010), in the setting Pnma, whose b is the shortest axis", "note": "3d5/2 of As in AsH3, bonded to 3 H, and to Ni of the surface; its sort is unchecked against measurements", "r²SCAN": 42.66, "RPBE": 42.63, "PBEsol": 42.56}, {"member": "bare NiAl(110)", "note": "3d5/2 of As in AsH3, bonded to 3 H, and to Ni of the surface; its sort is unchecked against measurements", "r²SCAN": 42.65, "RPBE": 42.6, "PBEsol": 42.55}, {"member": "bare RuAl(110)", "note": "3d5/2 of As in AsH3, bonded to 3 H, and to Ru of the surface; its sort is unchecked against measurements", "r²SCAN": 42.42, "RPBE": 42.41, "PBEsol": 42.35}], "agreement": {"margin": 0.1, "all methods": {"on_each_member's_sign": {"agree": 5, "disagree": 0}, "on_each_pair's_order": {"agree": 7, "disagree": 0, "too_close_to_tell": 3}}, "RPBE against r²SCAN": {"on_each_member's_sign": {"agree": 5, "disagree": 0}, "on_each_pair's_order": {"agree": 7, "disagree": 0, "too_close_to_tell": 3}, "mean_difference": -0.03, "mean_absolute_difference_as_percent_of_the_mean_size": 0.1, "mean_absolute_difference_in_changes_between_members_as_percent_of_their_mean_size": 15.3}, "PBEsol against r²SCAN": {"on_each_member's_sign": {"agree": 5, "disagree": 0}, "on_each_pair's_order": {"agree": 7, "disagree": 0, "too_close_to_tell": 3}, "mean_difference": -0.088, "mean_absolute_difference_as_percent_of_the_mean_size": 0.2, "mean_absolute_difference_in_changes_between_members_as_percent_of_their_mean_size": 16.0}}}, {"quantity": "shift from free AsH3's As bonded to 3 H, in eV", "methods_and_checks": ["Plane-wave PAW DFT in VASP 6.6.1, as the difference of total energies with and without a core hole, corrected on a surface for the hole's periodic images. Each functional takes the same structure, which r²SCAN+rVV10 in our DFT code relaxed, mostly from a learned potential's proposal. Each element's binding energies are tied to one measured line, so the functionals' agreement on their size shows little, and it's their changes between members that test them. The runs have a frozen core, and on our test molecules r²SCAN's 2p shifts of Al, Si, P and S were on average 6 to 7% larger than all-electron PySCF's, by up to 0.6 eV, and some metals' were off by as large a share or more. A small shift whose initial- and final-state parts nearly cancel can be off by a larger one. A member with unlike atoms of an element gives the sort that its note names. Unless the quantity names an element, that atom can be of another element from one member to the next, as the one that binds comes first. Outside metals each face has its own zero, its vacuum level, so a change of binding energy between faces includes that of their potentials, and spectra wouldn't show it as it stands. Members can differ in their site and coverage, and their own records have the known errors."], "members": [{"member": "bare C54-TiSi₂(001)", "note": "3d5/2 of As in AsH3, bonded to 3 H, and to Ti of the surface; counted from free AsH3's As bonded to 3 H; its sort is unchecked against measurements", "r²SCAN": -2.17, "RPBE": -2.32, "PBEsol": -2.18}, {"member": "bare CoSi₂(111), ending in a Si–Co–Si trilayer", "note": "3d5/2 of As in AsH3, bonded to 3 H, and to Co of the surface; counted from free AsH3's As bonded to 3 H; its sort is unchecked against measurements", "r²SCAN": -1.12, "RPBE": -1.33, "PBEsol": -1.21}, {"member": "bare NiSi(010), in the setting Pnma, whose b is the shortest axis", "note": "3d5/2 of As in AsH3, bonded to 3 H, and to Ni of the surface; counted from free AsH3's As bonded to 3 H; its sort is unchecked against measurements", "r²SCAN": -1.57, "RPBE": -1.75, "PBEsol": -1.61}, {"member": "bare NiAl(110)", "note": "3d5/2 of As in AsH3, bonded to 3 H, and to Ni of the surface; counted from free AsH3's As bonded to 3 H; its sort is unchecked against measurements", "r²SCAN": -1.47, "RPBE": -1.7, "PBEsol": -1.54}, {"member": "bare RuAl(110)", "note": "3d5/2 of As in AsH3, bonded to 3 H, and to Ru of the surface; counted from free AsH3's As bonded to 3 H; its sort is unchecked against measurements", "r²SCAN": -1.78, "RPBE": -1.93, "PBEsol": -1.75}], "agreement": {"margin": 0.1, "all methods": {"on_each_member's_sign": {"agree": 5, "disagree": 0}, "on_each_pair's_order": {"agree": 9, "disagree": 0, "too_close_to_tell": 1}}, "RPBE against r²SCAN": {"on_each_member's_sign": {"agree": 5, "disagree": 0}, "on_each_pair's_order": {"agree": 9, "disagree": 0, "too_close_to_tell": 1}, "mean_difference": -0.184, "mean_absolute_difference_as_percent_of_the_mean_size": 11.3, "mean_absolute_difference_in_changes_between_members_as_percent_of_their_mean_size": 9.1}, "PBEsol against r²SCAN": {"on_each_member's_sign": {"agree": 5, "disagree": 0}, "on_each_pair's_order": {"agree": 9, "disagree": 0, "too_close_to_tell": 1}, "mean_difference": -0.036, "mean_absolute_difference_as_percent_of_the_mean_size": 3.0, "mean_absolute_difference_in_changes_between_members_as_percent_of_their_mean_size": 12.4}}}, {"quantity": "shift from the substrate's own line, of a surface atom that the species has changed, in eV", "methods_and_checks": ["Plane-wave PAW DFT in VASP 6.6.1, as the difference of total energies with and without a core hole, corrected on a surface for the hole's periodic images. Each functional takes the same structure, which r²SCAN+rVV10 in our DFT code relaxed, mostly from a learned potential's proposal. Each element's binding energies are tied to one measured line, so the functionals' agreement on their size shows little, and it's their changes between members that test them. The runs have a frozen core, and on our test molecules r²SCAN's 2p shifts of Al, Si, P and S were on average 6 to 7% larger than all-electron PySCF's, by up to 0.6 eV, and some metals' were off by as large a share or more. A small shift whose initial- and final-state parts nearly cancel can be off by a larger one. A member with unlike atoms of an element gives the sort that its note names. Unless the quantity names an element, that atom can be of another element from one member to the next, as the one that binds comes first. Outside metals each face has its own zero, its vacuum level, so a change of binding energy between faces includes that of their potentials, and spectra wouldn't show it as it stands. Members can differ in their site and coverage, and their own records have the known errors."], "members": [{"member": "bare C54-TiSi₂(001)", "note": "2p3/2 of surface Ti bonded to 8 Si, and to As of the species; its sort is unchecked against measurements", "r²SCAN": 0.38, "RPBE": 0.35, "PBEsol": 0.35}, {"member": "bare CoSi₂(111), ending in a Si–Co–Si trilayer", "note": "2p3/2 of surface Co bonded to 7 Si, and to As of the species; its sort is unchecked against measurements", "r²SCAN": -0.07, "RPBE": -0.09, "PBEsol": -0.08}, {"member": "bare NiSi(010), in the setting Pnma, whose b is the shortest axis", "note": "2p3/2 of surface Ni bonded to 4 Si, and to As of the species; its sort is unchecked against measurements", "r²SCAN": -0.55, "RPBE": -0.53, "PBEsol": -0.53}, {"member": "bare NiAl(110)", "note": "2p3/2 of surface Ni bonded to 6 Al and 4 Ni, and to As of the species; its sort is unchecked against measurements", "r²SCAN": 0.11, "RPBE": 0.08, "PBEsol": 0.07}, {"member": "bare RuAl(110)", "note": "3d5/2 of surface Ru bonded to 6 Al and 4 Ru, and to As of the species; its sort is unchecked against measurements", "r²SCAN": 0.22, "RPBE": 0.2, "PBEsol": 0.19}], "agreement": {"margin": 0.1, "all methods": {"on_each_member's_sign": {"agree": 3, "disagree": 0, "too_close_to_tell": 2}, "on_each_pair's_order": {"agree": 10, "disagree": 0}}, "RPBE against r²SCAN": {"on_each_member's_sign": {"agree": 3, "disagree": 0, "too_close_to_tell": 2}, "on_each_pair's_order": {"agree": 10, "disagree": 0}, "mean_difference": -0.016, "mean_absolute_difference_as_percent_of_the_mean_size": 9.0, "mean_absolute_difference_in_changes_between_members_as_percent_of_their_mean_size": 5.1}, "PBEsol against r²SCAN": {"on_each_member's_sign": {"agree": 3, "disagree": 0, "too_close_to_tell": 2}, "on_each_pair's_order": {"agree": 10, "disagree": 0}, "mean_difference": -0.018, "mean_absolute_difference_as_percent_of_the_mean_size": 9.8, "mean_absolute_difference_in_changes_between_members_as_percent_of_their_mean_size": 6.5}}}]}